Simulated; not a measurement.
{"formula": "TlSrVO4", "space_group": "P2_12_12_1", "property": "large polarons", "method": {"name": "r²SCAN, by Fröhlich's model and Feynman's solution of it, from the band masses, the Born charges and the vibrations at Γ", "program": "dft", "known_error": "In our tests on six simple semiconductors and halides, the electrons' coupling lay within 20% of the value that follows from measurements in five (listed by Devreese, arXiv:cond-mat/0004497) and was half of it in CuCl (whose measured phonon we took from memory), and holes, edges of d or f bands and compounds of Pb, Bi or Po weren't tested."}, "notes": ["Spin–orbit coupling is left out. Where an edge is made of the levels of Tl, other than s levels, it can change that carrier's mass severalfold, and the other values change with the mass.", "Masses are in electron masses, at the polar phonons' energy from each band edge, and α is the Fröhlich coupling. The model leaves out short-range forces, which can trap a carrier whatever its α.", "Here k is in the reciprocal vectors of the cell that is given.", "The remaining notes are on the crystal's structure and ground state.", "In our tests on thirteen oxides of pentavalent V, the gap in r²SCAN was from 13% narrower than the measured one to 30% wider, and more often wider."], "caution": "Some of these results are doubtful; see the notes after them.", "values": {"electron_frohlich_coupling": 5.57, "electron_polaron_binding_meV": null, "electron_polaron_mass_m_e": null, "hole_frohlich_coupling": 4.79, "hole_polaron_binding_meV": 196, "hole_polaron_mass_m_e": null, "mean_longitudinal_polar_phonon_meV": 38}, "structure": {"cell": {"a": 5.863, "b": 7.572, "c": 10.01}, "sites": [["Tl", "4a", 0.0211, 0.0857, 0.422], ["Sr", "4a", 0.0234, 0.2508, 0.7949], ["V", "4a", 0.0155, 0.5319, 0.418], ["O", "4a", -0.001, 0.4486, 0.5776], ["O", "4a", 0.069, 0.7517, 0.4357], ["O", "4a", 0.238, 0.9923, 0.1643], ["O", "4a", 0.2459, 0.4504, 0.3329]], "relaxed_in": "r²SCAN", "starting_structure": "a measured one from the Crystallography Open Database"}, "ground_state": {"method": "r²SCAN", "program": "dft", "energy_above_hull_meV_per_atom": 0, "magnetic_order": "none"}, "notes_on_the_results": {"notes": ["ε∞ is 4.18 and ε₀ is 16.3, and 1/ε∞ − 1/ε₀, as a mean over directions, is 0.177. The longitudinal polar modes that screen most lie between 19 and 109 meV. One mean stands for them only roughly.", "Electrons, at the zone-boundary point k = (0, 0.5, 0): the conductivity mass is 2.4, and α uses ⟨√m⟩² = 2.4, over 2 bands. Summed over the polar modes, α is 5.57, and with a mean phonon of 38 meV the length √(ħ/2mω) is 6.5 Å. The polaron is bound by 232 meV, and its mass is 14. The bands' mixing, which is left out, would make the polaron heavier. The polaron's binding and mass count as no value, since so strongly coupled a carrier may well trap itself and hop, which a large polaron's model doesn't describe.", "Holes, at a point near k = (0.3, 0, 0): the conductivity mass is 1.6, and α uses ⟨√m⟩² = 1.9. Summed over the polar modes, α is 4.79, and with a mean phonon of 38 meV the length √(ħ/2mω) is 7.3 Å. The polaron is bound by 196 meV, and its mass is 9.6. With the band's anisotropy, the coupling is taken to add to the polaron's mass as α = 5.76 would in a round band. By direction and band, the masses run from about 0.93 to 4.9 or more, so one mass stands for them only roughly. The polaron's mass counts as no value, since at so strong a coupling it rises steeply with any error in α, and the carrier may trap itself."]}, "run_times": {"this_property": ["r²SCAN DFPT Γ-point phonons, permittivity and Born charges with their ground state (28 atoms, 24 k-points, further k-points of its own for the field's response): 96 s on 16 vCPUs (AMD EPYC).", "r²SCAN single point with band energies, 2 runs (28 atoms, 24 k-points): 44 s (bands at 56 k-points) and 61 s (bands at 98 k-points) on 16 vCPUs (Intel Xeon).", "Together these used 54 vCPU-minutes."]}}